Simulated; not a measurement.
{"material": "amorphous Si₆₇Al₃₃ oxynitride with 39% N", "nominal_atomic_percent": {"Al": 13.01, "N": 23.62, "O": 36.94, "Si": 26.42}, "how_its_cells_were_made": "The learned potential PET-MAD-S 1.6 cooled 6 melts of about 100 atoms (starting temperature 3700 to 4200 K) at 82 to 91 K/ps, with its pressure corrected to DFT's, to 45% of their starting temperature, and then to 300 K in a few ps. VASP, in r²SCAN+rVV10 without spin, then relaxed each glass's atoms and volume at 0 K. Springs kept the hot anions from pairing. So fast a quench leaves more disorder than a real glass has, and the composition may really crystallise or unmix.", "cell": "Number 1 of 6. One cell's values scatter about the glass's.", "atoms_in_the_cell": {"Al": 13, "N": 23, "O": 37, "Si": 26}, "structure": {"method": "A learned potential's quench, last relaxed in r²SCAN+rVV10 by our DFT code.", "cubic_cell_side_angstrom": 10.643, "positions_angstrom": {"Al": [[6.25, 7.63, 7.1], [4.42, 3.83, 7.52], [0.98, 10.03, 2.58], [3.59, 4.25, 4.92], [7.37, 5.96, 5.16], [9.74, 8.76, 4.65], [3.55, 3.83, 0.14], [1.96, 1.28, 7.87], [5.89, 9.81, 2.83], [7.21, 10.29, 5.63], [4.82, 8.38, 5.15], [3.48, 9.14, 8.02], [10.41, 2.74, 6.59]], "N": [[1.98, 8.64, 6.89], [3.19, 4.85, 6.61], [10.29, 3.62, 10.09], [9.85, 9.95, 1.93], [6.14, 6.83, 0.63], [3.75, 8.26, 9.83], [7.33, 8.76, 2.24], [8.85, 7.98, 10.59], [3.77, 5.55, 9.99], [7.66, 6.27, 7.01], [9.11, 7.04, 5.22], [2.25, 9.44, 1.38], [0.07, 4.61, 6.3], [3.47, 3.0, 1.78], [3.24, 8.08, 4.36], [7.27, 1.48, 5.26], [4.73, 0.44, 2.31], [9.4, 4.93, 1.25], [6.15, 7.02, 8.87], [1.94, 0.94, 2.6], [7.99, 5.45, 9.63], [3.54, 0.36, 8.06], [1.18, 7.25, 10.31]], "O": [[7.46, 6.11, 3.0], [9.8, 1.19, 0.1], [10.01, 1.98, 5.09], [0.78, 9.12, 4.22], [4.79, 8.61, 6.93], [5.88, 1.1, 9.43], [1.77, 4.67, 0.41], [0.79, 0.38, 6.95], [7.49, 0.6, 0.86], [5.95, 7.04, 5.36], [0.18, 9.36, 8.96], [4.94, 3.15, 5.85], [7.56, 8.87, 6.81], [9.65, 7.41, 2.49], [5.14, 7.77, 2.91], [7.22, 4.24, 5.03], [2.42, 3.16, 4.26], [1.1, 6.71, 5.04], [8.82, 1.61, 2.79], [3.91, 2.87, 9.14], [9.93, 5.12, 3.77], [1.39, 5.25, 8.52], [3.0, 6.98, 1.66], [9.74, 7.18, 8.25], [0.71, 3.26, 2.2], [1.53, 2.84, 7.14], [1.28, 1.57, 9.43], [7.79, 2.92, 10.2], [9.64, 2.12, 8.05], [8.72, 10.22, 4.6], [6.0, 4.28, 8.05], [5.68, 2.79, 3.48], [3.54, 0.8, 0.07], [9.99, 8.9, 6.48], [3.94, 5.49, 3.7], [5.76, 2.65, 0.9], [5.89, 9.7, 4.62]], "Si": [[10.4, 2.04, 9.48], [2.11, 2.6, 2.79], [4.81, 6.92, 10.03], [2.04, 5.81, 9.85], [2.54, 8.11, 0.46], [8.87, 7.58, 6.9], [8.77, 1.3, 4.4], [4.9, 2.18, 2.21], [9.05, 0.73, 1.42], [0.29, 4.1, 0.93], [6.98, 5.47, 8.29], [8.75, 4.21, 10.43], [3.64, 6.96, 3.14], [7.46, 6.98, 10.17], [6.76, 1.78, 10.62], [3.14, 0.25, 1.55], [0.6, 9.51, 7.37], [4.24, 1.19, 9.32], [6.33, 2.89, 4.98], [6.52, 7.27, 2.2], [8.91, 8.61, 1.59], [1.61, 4.52, 7.08], [1.84, 8.15, 5.25], [10.41, 5.8, 5.17], [10.36, 7.91, 9.58], [9.11, 5.85, 2.61]]}}, "density": {"method": "The volume that VASP's r²SCAN+rVV10 gave after the learned potential's quench.", "known_error": "It was 4% from the measured density (root mean square) in 45 oxide glasses and dense films.", "g_per_cm3": 2.75}, "thermal_conductivity": {"method": "Calculated by the harmonic theory of Allen and Feldman, in r²SCAN+rVV10 without spin, by our plane-wave PAW DFT code. That relaxed the cell's atoms again at its volume, to 0.003 eV/Å, and found its force constants by perturbation theory, at 500 eV and Γ. They were interpolated to 4×4×4 wavevectors, with the long-ranged forces of the Born charges. A mode's diffusivity sums its couplings to the others by the heat flux, and we gave that sum's delta function a Gaussian's standard deviation of 1.6 meV, which is four spacings of the lower half of the modes. The modes have Bose–Einstein statistics, and the structure is frozen at every temperature. Anharmonicity, the long free paths of sound waves, any electrons' heat and a film's interfaces are left out.", "known_error": "It usually reads low, and it failed its check on films. For about 55 bulk oxide glasses at room temperature, it gave a median 0.8 of the measured value, and 0.65 to 1.1 for eight in ten. About a quarter of those were measured as diffusivities, which we multiplied by our own heat capacities. For 19 oxide and nitride films the median was 0.8 too, but that range was 0.5 to 1.6, and it predicted the changes between one laboratory's films no better than assuming none. In–Zn and In–Ga–Zn oxides read 0.45 to 0.75, and no oxide of Hf or Zr could be checked. Other temperatures are nearly unchecked, and the cold values can be much lower still, as Si₃N₄'s was at 100 K.", "at_300_k_w_per_m_k": 1.15, "along_x_y_and_z_at_300_k_w_per_m_k": [1.24, 1.05, 1.17], "by_temperature_w_per_m_k": {"100 K": 0.47, "150 K": 0.719, "200 K": 0.907, "250 K": 1.05, "300 K": 1.15, "400 K": 1.3, "500 K": 1.38, "600 K": 1.44}}, "dielectric_response": {"method": "Perturbation theory in r²SCAN+rVV10 by our DFT code, on a shifted 2×2×2 mesh, with the ions' part from the harmonic modes at Γ. One soft mode can dominate that part in a cell.", "known_error": "These weren't themselves checked against measurements. In 356 oxide cells both constants were a median 2% above those of a method in VASP, whose static constant erred by about 25% against measured oxides. That one was 1.6 to 1.8 times too high for five of nine films with much La or Zr, and only 0.4 to 0.6 of the four highest measured constants, those of Nb₂O₅, SrTa₂O₆, LaLuO₃ and a bismuth borate.", "electronic_dielectric_constant": 3.0, "static_dielectric_constant": 6.78, "mean_born_charges_e": {"Al": 2.77, "N": -2.16, "O": -1.86, "Si": 3.17}}, "run_times": ["r²SCAN+rVV10 relaxation, perturbation theory with a field and Allen–Feldman sums in our DFT code (99 atoms): 394 s on 16 vCPUs (AMD EPYC)."]}